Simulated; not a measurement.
{"formula": "Li2CdSiS4", "space_group": "Pmn2_1", "property": "surface energy and band edges", "of": {"face": "(0 1 0)", "termination": "Li2S2, with S at 0.91 Å beneath it as cut"}, "method": {"name": "r²SCAN on a slab, with HSE06 for the band edges that are marked so", "program": "dft", "known_error": "In our tests on ten faces, ionisation energies were on average 0.4 eV off in HSE06 and 0.8 in r²SCAN, and up to 1.1 and 1.7 too low (MgO), and seven faces' affinities 0.3 and 0.4 eV off on average, and up to 0.9 and 1.2; the surface energy is untested."}, "notes": ["The cut breaks 8.2 Li–S (2.45 Å) bonds per nm², for the two new faces together.", "The slab is bare and stoichiometric. A learned potential (PET-OMat) chose its cut and starting positions, from which r²SCAN relaxed it, with its middle held. A reconstruction may have been missed.", "The remaining notes are on the crystal's structure and ground state.", "The gap in r²SCAN is typically 20 to 30% too narrow, by our tests."], "values": {"surface_energy_J_per_m2": 0.27, "ionisation_energy_eV": 6.19, "electron_affinity_eV": 2.96, "ionisation_energy_hse06_eV": 6.64, "electron_affinity_hse06_eV": 2.78, "gap_at_face_eV": 3.23, "tensile_surface_stress_averaged_over_directions_N_per_m": 0.2, "outer_atoms_move_out_from_slab_middle_A": {"Li": -0.28, "S": 0.09}}, "structure": {"cell": {"a": 7.662, "b": 6.801, "c": 6.342}, "sites": [["Li", "4b", 0.2457, 0.1702, 0], ["Cd", "2a", 0, 0.3554, 0.4998], ["Si", "2a", 0, 0.6756, 1.0006], ["S", "2a", 0, 0.3761, 0.903], ["S", "2a", 0, 0.6947, 0.3361], ["S", "4b", 0.223, 0.8282, 0.8825]], "relaxed_in": "r²SCAN", "starting_structure": "a calculated one from the Open Quantum Materials Database", "slab": {"atoms": 48, "thickness_A": 20.4, "surface_cell": {"a": 6.34, "b": 7.66, "gamma": 90.0}}}, "ground_state": {"method": "r²SCAN", "program": "dft", "energy_above_hull_meV_per_atom": 0, "magnetic_order": "none"}, "run_times": {"this_property": ["The learned potential PET-OMat, first guess at the structure, which DFT may not use (16 atoms): 10 s on 4 vCPUs (AMD EPYC).", "The learned potential PET-OMat, screening and relaxations of candidate slabs, 3 runs (at most 128 atoms): from 65 s (1 face) to 9.6 min (13 faces) on 16 vCPUs, summing to 12 min.", "r²SCAN relaxation in a fixed cell, 6 runs (cell with vacuum): from 11 s (32 atoms, 9 k-points, 5 steps) to 40 s (96 atoms, 3 k-points, 5 steps) on 16 vCPUs (AMD EPYC), summing to 2.2 min.", "r²SCAN single point, 6 runs: from 15 s (16 atoms, 40 k-points) to 36 s (32 atoms, 12 k-points, cell with vacuum) on 4 vCPUs (AMD EPYC), summing to 2.1 min.", "r²SCAN single point, 6 runs (cell with vacuum): from 12 s (48 atoms, 8 k-points) to 53 s (96 atoms, 8 k-points) on 16 vCPUs (AMD EPYC), summing to 2.4 min.", "r²SCAN single point with band energies, 3 runs (cell with vacuum): from 34 s (48 atoms, 12 k-points, bands at 16 k-points) to 2.5 min (96 atoms, 8 k-points, bands at 14 k-points) on 16 vCPUs, summing to 4.2 min.", "r²SCAN single point with band energies, 2 runs (16 atoms, bands at 1 k-point): 9 s (3×3×3 k-mesh) and 12 s (36 k-points) on 4 vCPUs (AMD EPYC).", "HSE06 single point with band energies (16 atoms, 3×3×3 k-mesh, bands at 2 k-points): 15 s on 16 vCPUs (AMD EPYC).", "HSE06 single point, 3 runs (cell with vacuum): from 24 s (32 atoms, 4 k-points) to 61 s (64 atoms, 2 k-points) on 16 vCPUs (AMD EPYC), summing to 2.4 min.", "Together these used 6.5 vCPU-hours.", "These runs were for 3 cuts of its faces together."]}}